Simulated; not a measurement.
{"material": "InAs₀.₁₂₅P₀.₈₇₅/Ge₀.₈₇₅Sn₀.₁₂₅ on InP(110)", "family": "junctions between semiconductors of different families", "design": {"substrate": "InP", "face": "110", "first": "InAs0.125P0.875", "second": "Ge0.875Sn0.125"}, "method": "VASP, version 6.6.1. Each layer is strained to the substrate's lattice and relaxed in r²SCAN+rVV10, an alloy as one quasirandom cell of 32 atoms. Its band edges are HSE06's, plus the shift that spin–orbit coupling gives the valence edge at Γ in r²SCAN. An alloy's conduction edge is the centre of its lowest valley, by our own unfolding of the cell's states. A cubic alloy's valence edge comes from the centre of its cell's three top levels, which our own code splits again by the standard three-band formula, with the parent crystals' calculated splitting under that strain and the cell's own strength of spin–orbit coupling. A superlattice of the two, of 24 to 128 atoms and relaxed in r²SCAN, lines them up by the electrostatic potential at its inner atoms. Our own optimiser moves the atoms, and a step whose electrons don't converge is discarded and repeated with another algorithm.", "check_against_measurements": {"summary": "Against 14 measured junctions between families, the barrier for holes missed by 0.38 eV on average and by up to 0.75. Ten have germanium or its tin alloy as one side, six of them from one laboratory, and all ten steps came out too large in size. Only two join a III–V to a II–VI, and both came out about 0.2 eV too small. The other two, with silicon and copper chloride, came out 0.6 eV too small, and silicon-rich layers were left out of these rules after that was seen. Ten were measured on (001), where the offset depends on the interface's make-up, and all were calculated on (110). Barriers for electrons missed by 0.34 on average, their changes were no better than predicting none, and the gaps weren't scored.", "properties": {"barrier for holes": {"bar": "missed, with values 0.38 eV off on average against a bar of 0.34, though its error in a change is 0.17 where predicting no change has 0.49", "least_change_taken_as_resolved": "0.65 eV"}}, "failed": {"barrier for electrons": "an error in a change of 0.34 eV, against a bar of 0.17 and 0.33 for predicting no change"}}, "no_result": "In HSE06 the s-like conduction state of Ge₀.₈₇₅Sn₀.₁₂₅ lies below the top of its valence band, even without spin–orbit coupling, so it has no ordinary band edges.", "run_times": ["r²SCAN+rVV10 relaxation of a strained layer in VASP, 2 runs (32 atoms): 1,317 to 2,106 s each on 16 vCPUs (Intel Xeon).", "r²SCAN and HSE06 levels of a strained layer in VASP, 2 runs (32 atoms): 2,314 to 5,863 s each on 16 vCPUs (AMD EPYC).", "r²SCAN levels of a strained layer, without and with spin–orbit coupling, in VASP, 2 runs (32 atoms): 808 to 1,452 s each on 16 vCPUs (AMD EPYC).", "r²SCAN relaxation of the superlattice in VASP (128 atoms): 3,697 s on 60 vCPUs (AMD EPYC)."]}